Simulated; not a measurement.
{"property": "binding energies and charge levels of a defect pair", "host": "β-Si₃N₄", "formula": "Si3N4", "space_group": "P6_3/m", "defect": "B on a site of Si next to C on a site of Si", "symbol": "B_Si–C_Si", "method": "The defects' values and the gaps are calculated by DFT, and not measured. The main ones are the hybrid HSE06's, with PBE0's and r²SCAN's beside them where those were obtained. The program is the DFT code, a plane-wave PAW code, at 420 eV, with one mean-value k-point in each supercell. In every functional the cell is held at r²SCAN's lattice, and the host's sites and the distances between them are r²SCAN's. At each charge r²SCAN relaxed many starts in the small cell (sites, bonds made or broken, spins and random moves), and the best of those in the main cell. HSE06 then relaxed the best few at the charges that might be stable, with further starts where a carrier might settle on one atom. PBE0, whose gap is wider, relaxed HSE06's lowest states again. Charged cells have Kumagai and Oba's correction (Phys. Rev. B 89, 195205), by our own code, with the static permittivity. Band edges are the perfect crystal's in the same functional, a hybrid's from a coarse mesh plus r²SCAN's change to a fine one, and they aren't shifted to the measured gap. As a check of the size, r²SCAN's lowest structures were relaxed again in the large cell. There is no spin–orbit coupling, dispersion term or vibrational energy. Each run's spin is collinear and fixed. Open shells with no net spin were tried only on dangling bonds in a covalent crystal, or where some moments had turned over by themselves. Holes on separate anions were mostly tried only with parallel spins, so their net spin is undecided.", "known_error": "Against 60 measured levels of pairs, most of them in Si and none a deep one in an oxide, this method's HSE06 missed by 0.09 eV on average and by at most 0.42, so close levels or spins may be in the wrong order, and 14 of the 60 came out metastable or at or beyond a band's edge. Against 18 measured binding energies HSE06 missed by 0.21 eV on average and by at most 0.74, nearly always binding too strongly. Other functionals' values weren't checked against measurements. Levels in wide-gap oxides and nitrides are probably less sure, since they move with the share of exact exchange. The large cell moved about 95% of r²SCAN's levels and bindings by 0.09 eV or less, though it tends to move a layered host's further. Searching 61 defects again, with three times the random moves, found a lower state in HSE06 for 5 of them, by 0.2 to 0.5 eV, and at 7 of 183 stable charges.", "definitions": "The two parts are nearest neighbours of their kinds of site, and an interstitial lies beside its partner or on an atom beside it. A binding energy is the separate parts' energy less the pair's, so it's positive where they attract. At a fixed charge the parts share it in the cheapest way that their counted states allow, which may leave a hole (h⁺) or an electron (e⁻) to the crystal. At a given Fermi level each has its own stable charge, and electrons come and go at that level. A neutral defect is the lowest of its neutral state and its charged ones with their carriers given to the crystal, at the band's edge or self-trapped. Each charge has the lowest sites, shape and spin that were found for it, so a level may join states on unlike sites. Levels are thermodynamic. Stable charges, structures and unlabelled values are HSE06's. A level at or just beyond an edge is of a localised state, and may lie inside the real gap, above all where HSE06's is too narrow. Another functional's values are for the same charges, from its own valence band, and may lie outside its own gap. They're left out where no such state was obtained in it, or its lowest isn't counted. A state isn't counted if a carrier has over 30% of its weight spread on the far half of the atoms, so shallow, hydrogen-like levels are missing, and such a donor or acceptor shows as charged across the gap. Nor is one in which the host breaks down at an extreme charge, by joining its anions with more holes than the parts bring or by further atoms leaving their sites, though most that have a milder charge's shape do count, as do most pairs with v_O at +2. Such states weren't searched in full. A state's energy is its cell's less the perfect cell's, with its electrons exchanged at the valence band's top and no reservoir for its atoms. Its nearest atoms are in Å from its middle. An atom's moment is the spin in its share of the cell, which can be a neighbour's dangling bond's. A small v is a vacancy.", "notes_with_values_in_HSE06_unless_they_name_another_method": ["Some of these results are doubtful; see the notes after them."], "band_gap_eV": {"HSE06": 5.78, "PBE0": 6.54, "r2SCAN": 4.99}, "binding_energies": {"at_fixed_charge": [{"reaction": "B_Si(0) + C_Si(+1) → B_Si–C_Si(+1)", "binding_eV": {"HSE06": 0.7, "PBE0": 0.7, "r2SCAN": 0.59, "r2SCAN_in_the_large_cell": 0.59}}, {"reaction": "B_Si(0) + C_Si(0) → B_Si–C_Si(0)", "binding_eV": {"HSE06": 0.55, "PBE0": 0.55, "r2SCAN": 0.55, "r2SCAN_in_the_large_cell": 0.55}}, {"reaction": "B_Si(-1) + C_Si(0) → B_Si–C_Si(-1)", "binding_eV": {"HSE06": -0.06, "PBE0": -0.06, "r2SCAN": -0.04, "r2SCAN_in_the_large_cell": -0.03}}, {"reaction": "B_Si(-1) + C_Si(-1) → B_Si–C_Si(-2)", "binding_eV": {"HSE06": -0.17, "PBE0": -0.17, "r2SCAN": -0.16, "r2SCAN_in_the_large_cell": -0.16}}, {"reaction": "B_Si(-1) + C_Si(-2) → B_Si–C_Si(-3)", "binding_eV": {"HSE06": -0.77, "PBE0": -0.76, "r2SCAN": -0.76, "r2SCAN_in_the_large_cell": -0.81}}, {"reaction": "B_Si(-1) + C_Si(-3) → B_Si–C_Si(-4)", "binding_eV": {"HSE06": -0.69, "PBE0": -0.68, "r2SCAN": -0.72, "r2SCAN_in_the_large_cell": -0.76}}], "by_fermi_level_in_HSE06": [{"fermi_level": "the valence band's top", "reaction": "B_Si(0) + C_Si(+1) → B_Si–C_Si(+1)", "binding_eV": {"HSE06": 0.7}}, {"fermi_level": "mid-gap", "reaction": "B_Si(-1) + C_Si(0) → B_Si–C_Si(-1)", "binding_eV": {"HSE06": -0.06}}, {"fermi_level": "the conduction band's bottom", "reaction": "B_Si(-1) + C_Si(-4) → B_Si–C_Si(-4) + e⁻", "binding_eV": {"HSE06": -1.08}}], "between_neutral_defects_in_HSE06": {"binding_eV": {"HSE06": 0.55}, "with_their_carriers_in_the_crystal": []}, "further_apart_in_r2SCAN": {"charge": -1, "about": "Some pairings beyond nearest neighbours, on the nearest pair's kinds of site, each relaxed once at its spin, with no search. A negative energy means that it's bound more strongly.", "pairings": [{"sites_apart_Å": 3.89, "energy_above_the_nearest_pair_eV": {"r2SCAN": -0.07}}]}}, "stable_charges_in_HSE06": [1, 0, -1, -2, -3, -4], "charge_transition_levels": [{"transition": "(+1/0)", "above_valence_band_eV": {"HSE06": 0.59, "PBE0": 0.97, "r2SCAN": 0.03, "r2SCAN_in_the_large_cell": 0.03}, "below_conduction_band_in_HSE06_eV": 5.18}, {"transition": "(0/-1)", "above_valence_band_eV": {"HSE06": 1.41, "PBE0": 1.79, "r2SCAN": 0.93, "r2SCAN_in_the_large_cell": 0.91}, "below_conduction_band_in_HSE06_eV": 4.37}, {"transition": "(-1/-2)", "above_valence_band_eV": {"HSE06": 4.43, "PBE0": 4.81, "r2SCAN": 3.67, "r2SCAN_in_the_large_cell": 3.68}, "below_conduction_band_in_HSE06_eV": 1.35}, {"transition": "(-2/-3)", "above_valence_band_eV": {"HSE06": 4.8, "PBE0": 5.18, "r2SCAN": 4.23, "r2SCAN_in_the_large_cell": 4.3}, "below_conduction_band_in_HSE06_eV": 0.98}, {"transition": "(-3/-4)", "above_valence_band_eV": {"HSE06": 5.34, "PBE0": 5.72, "r2SCAN": 4.62, "r2SCAN_in_the_large_cell": 4.65}, "below_conduction_band_in_HSE06_eV": 0.44}], "parts_alone": {"B_Si": {"stable_charges_in_HSE06": [0, -1], "charge_transition_levels": [{"transition": "(0/-1)", "above_valence_band_eV": {"HSE06": 0.81, "PBE0": 1.18, "r2SCAN": 0.34, "r2SCAN_in_the_large_cell": 0.33}, "below_conduction_band_in_HSE06_eV": 4.97}]}, "C_Si": {"stable_charges_in_HSE06": [1, 0, -2, -4], "charge_transition_levels": [{"transition": "(+1/0)", "above_valence_band_eV": {"HSE06": 0.44, "PBE0": 0.82, "r2SCAN": -0.01, "r2SCAN_in_the_large_cell": -0.01}, "below_conduction_band_in_HSE06_eV": 5.33}, {"transition": "(0/-2)", "above_valence_band_eV": {"HSE06": 4.26, "PBE0": 4.64, "r2SCAN": 3.59, "r2SCAN_in_the_large_cell": 3.6}, "below_conduction_band_in_HSE06_eV": 1.52}, {"transition": "(-2/-4)", "above_valence_band_eV": {"HSE06": 5.4, "PBE0": 5.79, "r2SCAN": 4.72, "r2SCAN_in_the_large_cell": 4.73}, "below_conduction_band_in_HSE06_eV": 0.38}], "levels_of_metastable_charges_between": [{"transition": "(0/-1)", "above_valence_band_eV": {"HSE06": 4.32, "PBE0": 4.7, "r2SCAN": 3.55, "r2SCAN_in_the_large_cell": 3.55}, "below_conduction_band_in_HSE06_eV": 1.46}, {"transition": "(-1/-2)", "above_valence_band_eV": {"HSE06": 4.2, "PBE0": 4.59, "r2SCAN": 3.63, "r2SCAN_in_the_large_cell": 3.65}, "below_conduction_band_in_HSE06_eV": 1.58}, {"transition": "(-2/-3)", "above_valence_band_eV": {"HSE06": 5.41, "PBE0": 5.8, "r2SCAN": 4.66, "r2SCAN_in_the_large_cell": 4.7}, "below_conduction_band_in_HSE06_eV": 0.36}, {"transition": "(-3/-4)", "above_valence_band_eV": {"HSE06": 5.39, "PBE0": 5.77, "r2SCAN": 4.77, "r2SCAN_in_the_large_cell": 4.75}, "below_conduction_band_in_HSE06_eV": 0.39}]}}, "states": [{"method": "HSE06", "charge": 1, "stable_for_fermi_levels_eV": [0.0, 0.59], "net_spin_μB": 2, "structure": "One C lies 0.69 Å from a 4-fold site of Si, with 3 N at 1.37 to 1.39 Å. One B lies on a 4-fold site of Si, with 4 N at 1.55 to 1.61 Å. Those two atoms are 3.82 Å apart. Its largest moments, in μB, are 1.53 on N and 0.10 on N.", "energy_eV": {"HSE06": 873.489}, "of_which_Kumagai_Oba_correction_eV": 0.088, "nearest_atoms": ["C -1.89 0.28 0.00", "B 1.89 -0.28 0.00", "N -2.63 -0.87 0.00", "N -1.53 0.86 -1.22", "N -1.53 0.86 1.21", "N 1.55 1.23 0.00", "N 2.55 -0.76 -1.34", "N 2.55 -0.76 1.35", "N 0.56 -1.19 0.00"], "next_state_found": {"method": "HSE06", "higher_by_eV": {"HSE06": 0.26}, "net_spin_μB": 2, "structure": "One C lies 0.74 Å from a 4-fold site of Si, with 3 N at 1.35 to 1.42 Å. One B lies on a 4-fold site of Si, with 4 N at 1.53 to 1.73 Å. Those two atoms are 2.70 Å apart. Its largest moments, in μB, are 0.78 on N and 0.71 on N."}}, {"method": "HSE06", "charge": 0, "stable_for_fermi_levels_eV": [0.59, 1.41], "net_spin_μB": 1, "structure": "One C lies 0.74 Å from a 4-fold site of Si, with 3 N at 1.34 to 1.44 Å. One B lies on a 4-fold site of Si, with 4 N at 1.56 to 1.81 Å. Those two atoms are 2.82 Å apart. Its largest moments, in μB, are 0.78 on N.", "energy_eV": {"HSE06": 874.083}, "of_which_Kumagai_Oba_correction_eV": 0, "nearest_atoms": ["C 0.80 0.89 0.75", "B -0.80 -0.89 -0.75", "N 0.03 -0.20 0.71", "N 1.20 1.51 -0.45", "N 1.18 1.50 1.99", "N -0.02 -0.46 -2.02", "N -0.91 -2.46 -0.64", "N -2.24 -0.25 -0.69", "N 2.96 -0.51 0.78"], "next_state_found": {"method": "HSE06", "higher_by_eV": {"HSE06": 0.14}, "net_spin_μB": 1, "structure": "One B lies 0.56 Å from a 4-fold site of Si, with 3 N at 1.48 to 1.50 Å. One C lies on a 4-fold site of Si, with 4 N at 1.47 to 1.54 Å. Those two atoms are 3.58 Å apart. Its largest moments, in μB, are 0.80 on N."}}, {"method": "HSE06", "charge": -1, "stable_for_fermi_levels_eV": [1.41, 4.43], "net_spin_μB": 0, "structure": "One B lies on a 4-fold site of Si, with 4 N at 1.57 to 1.70 Å. One C lies on a 4-fold site of Si, with 4 N at 1.51 to 1.57 Å. Those two atoms are 2.76 Å apart.", "energy_eV": {"HSE06": 875.494}, "of_which_Kumagai_Oba_correction_eV": 0.328, "nearest_atoms": ["B 0.01 -0.02 -1.38", "C -0.01 0.02 1.38", "N -0.03 0.82 0.10", "N 1.22 -0.87 1.44", "N -1.24 -0.89 1.44", "N 1.29 -0.92 -1.44", "N -0.02 0.89 2.69", "N -1.29 -0.92 -1.45", "N 0.00 0.93 -2.75"], "next_state_found": {"method": "HSE06", "higher_by_eV": {"HSE06": 0.05}, "net_spin_μB": 0, "structure": "One B lies on a 4-fold site of Si, with 4 N at 1.57 to 1.71 Å. One C lies on a 4-fold site of Si, with 4 N at 1.51 to 1.56 Å. Those two atoms are 2.90 Å apart."}}, {"method": "HSE06", "charge": -2, "stable_for_fermi_levels_eV": [4.43, 4.8], "net_spin_μB": 1, "structure": "One B lies on a 4-fold site of Si, with 4 N at 1.59 to 1.63 Å. One C lies 0.53 Å from a 4-fold site of Si, with 3 N at 1.44 to 1.47 Å. Those two atoms are 2.48 Å apart. Its largest moments, in μB, are 0.67 on C.", "energy_eV": {"HSE06": 879.92}, "of_which_Kumagai_Oba_correction_eV": 1.021, "nearest_atoms": ["B -0.01 0.10 1.24", "C 0.01 -0.10 -1.24", "N -0.02 0.86 -0.16", "N 1.22 -0.82 -1.56", "N -1.23 -0.81 -1.58", "N 1.29 -0.82 1.27", "N -1.31 -0.84 1.27", "N -0.02 1.03 2.57"], "next_state_found": {"method": "HSE06", "higher_by_eV": {"HSE06": 0.13}, "net_spin_μB": 1, "structure": "One B lies on a 4-fold site of Si, with 4 N at 1.59 to 1.64 Å. One C lies 0.58 Å from a 4-fold site of Si, with 3 N at 1.44 to 1.46 Å. Those two atoms are 2.64 Å apart. Its largest moments, in μB, are 0.62 on C."}}, {"method": "HSE06", "charge": -3, "stable_for_fermi_levels_eV": [4.8, 5.34], "net_spin_μB": 0, "structure": "One B lies 0.79 Å from a 4-fold site of Si, with 3 N at 1.52 to 1.57 Å and 1 C at 1.58 Å. One C lies 0.86 Å from a 4-fold site of Si, with 3 N at 1.45 to 1.52 Å and 1 B at 1.58 Å. Those two atoms are 1.58 Å apart.", "energy_eV": {"HSE06": 884.717}, "of_which_Kumagai_Oba_correction_eV": 2.139, "nearest_atoms": ["B -0.01 0.01 -0.79", "C 0.01 -0.01 0.79", "N -1.08 0.65 0.09", "N 1.09 0.79 1.43", "N -0.19 -1.38 1.41", "N 1.16 0.84 -1.38", "N -0.19 -1.44 -1.38"], "next_state_found": {"method": "HSE06", "higher_by_eV": {"HSE06": 0.11}, "net_spin_μB": 0, "structure": "One B lies on a 4-fold site of Si, with 4 N at 1.55 to 1.68 Å. One C lies between the sites, with 2 N at 1.35 to 1.44 Å and 1 Si at 1.94 Å. A 4-fold site of Si is empty, 3.14 Å from the B and 1.10 Å from the C. Those two atoms are 2.44 Å apart."}}, {"method": "HSE06", "charge": -4, "stable_for_fermi_levels_eV": [5.34, 5.78], "net_spin_μB": 1, "structure": "One B lies on a 4-fold site of Si, with 4 N at 1.55 to 1.63 Å. One C lies between the sites, with 2 N at 1.43 to 1.46 Å and 1 Si at 1.90 Å. A 4-fold site of Si is empty, 3.12 Å from the B and 1.00 Å from the C. Those two atoms are 2.44 Å apart. Of the host's other atoms, these have drawn together: Si–N from 3.11 to 1.86 Å. Of the host's other atoms, these have drawn apart: Si–N from 1.74 to 2.30 Å. Its largest moments, in μB, are 0.68 on C.", "energy_eV": {"HSE06": 890.054}, "of_which_Kumagai_Oba_correction_eV": 3.562, "nearest_atoms": ["B -1.82 0.13 0.19", "C 0.55 0.13 -0.38", "N -0.50 -0.67 0.15", "N 0.94 1.42 0.15", "N -3.08 -0.86 0.20", "N -1.82 1.01 1.56", "N -1.87 1.03 -1.17", "N 2.15 -0.79 1.78", "Si 1.09 -0.26 -2.16", "N 2.17 -1.46 -1.60"], "next_state_found": {"method": "HSE06", "higher_by_eV": {"HSE06": 0.47}, "net_spin_μB": 1, "structure": "One B lies on a 4-fold site of Si, with 4 N at 1.51 to 1.66 Å. One C lies 0.95 Å from a 4-fold site of Si, with 2 N at 1.45 Å and 1 Si at 1.95 Å. Those two atoms are 3.67 Å apart. Of the host's other atoms, these have drawn together: Si–N from 3.11 to 1.74 Å. Of the host's other atoms, these have drawn apart: Si–N from 1.73 to 2.48 Å. Its largest moments, in μB, are 0.68 on C."}}, {"method": "HSE06", "charge": -5, "stable_for_fermi_levels_eV": null, "net_spin_μB": 0, "structure": "One B lies on a 4-fold site of Si, with 4 N at 1.55 to 1.65 Å and 1 Si at 2.33 Å. One C lies between the sites, with 2 N at 1.52 to 1.53 Å and 2 Si at 1.89 to 1.90 Å. A 4-fold site of Si is empty, 3.14 Å from the B and 1.33 Å from the C. Those two atoms are 4.09 Å apart. Of the host's other atoms, these have drawn together: Si–N from 3.11 to 1.75 Å. Of the host's other atoms, these have drawn apart: Si–N from 1.73 to 2.61 Å and Si–N from 1.74 to 2.56 Å.", "energy_eV": {"HSE06": 896.381}, "of_which_Kumagai_Oba_correction_eV": 5.525}], "search": {"charges_tried": [-5, -4, -3, -2, -1, 0, 1, 2, 3], "r2SCAN_relaxations_in_the_small_cell": 592, "r2SCAN_relaxations_in_the_main_cell": 66, "HSE06_relaxations": 41}, "host_crystal": {"lattice": "relaxed in r²SCAN", "primitive_cell_Å": ["0.0000 0.0000 -2.9056", "3.8027 -6.5865 0.0000", "-7.6055 0.0000 0.0000"], "atoms_Å": ["Si -4.0126 -3.9121 -2.1792", "Si 0.2099 -2.6744 -0.7264", "Si 1.3817 -5.4311 -0.7264", "Si -5.1844 -1.1554 -2.1792", "Si -2.2112 -1.5190 -2.1792", "Si -1.5916 -5.0676 -0.7264", "N -3.8027 -2.1955 -2.1792", "N 0.0000 -4.3910 -0.7264", "N -2.4278 -4.6168 -2.1792", "N -1.3750 -1.9697 -0.7264", "N -4.8211 -4.4109 -0.7264", "N 1.0184 -2.1756 -2.1792", "N 1.4094 -6.3806 -2.1792", "N -5.2121 -0.2059 -0.7264"], "static_permittivity_in_r2SCAN_xx_yy_zz": [7.7, 7.7, 7.7], "supercells": {"small": {"atoms": 84, "nearest_image_Å": 9.6}, "main": {"atoms": 168, "nearest_image_Å": 13.2, "matrix": [[0, 2, 1], [0, 1, -1], [-4, -1, 0]], "k_point": [0.105, -0.188, -0.292]}, "large": {"atoms": 336, "nearest_image_Å": 16.3}}}, "notes_on_the_results": {"notes_with_values_in_HSE06_unless_they_name_another_method": ["B_Si–C_Si(-4) has more electrons than such parts usually hold, near the conduction band, so some may be the host's own.", "B_Si–C_Si(-4) has a charge correction of 3.6 eV, so its energy is less sure.", "B_Si–C_Si(+3) has a state in which atoms of the host have joined or left their sites, which isn't counted, whether the host or a guest holds the further holes. It would lie under the less positive charges for a Fermi level below 0.04 eV.", "C_Si(-4) is metastable: in r²SCAN the same atoms are 0.20 eV lower as another defect, which isn't counted and wasn't itself searched. There: One N lies between the sites, with 1 C at 1.28 Å, 2 Si at 1.79 to 2.11 Å and 1 N at 2.21 Å. One C lies 0.39 Å from a 3-fold site of N, with 1 N at 1.28 Å and 2 Si at 1.79 to 1.83 Å. A 4-fold site of Si is empty, 2.39 Å from the N and 1.98 Å from the C. Those two atoms are 1.28 Å apart.", "C_Si(-4) has more electrons than such parts usually hold, near the conduction band, so some may be the host's own.", "C_Si(-4) has a charge correction of 3.4 eV, so its energy is less sure.", "C_Si(+2) has a state in which atoms of the host have joined or left their sites, which isn't counted, whether the host or a guest holds the further holes. It would lie under the less positive charges for a Fermi level below 0.19 eV."]}, "run_times": ["search of many r²SCAN relaxations, four at a time, in the small cell, 12 runs (84 atoms): 536 to 1,701 s each on 16 vCPUs (AMD EPYC).", "r²SCAN relaxation, in the main cell, 68 runs: 34 to 199 s each on 8 vCPUs (AMD EPYC, Intel Xeon).", "HSE06 band edges, in the primitive cell (14 atoms): 13 s on 32 vCPUs (AMD EPYC).", "r²SCAN band edges, in the primitive cell, 2 runs (14 atoms): 4 to 16 s each on 32 vCPUs (AMD EPYC).", "HSE06 relaxation, in the main cell, 42 runs: 5 to 16 s each on one H100.", "r²SCAN relaxation, in the large cell: 35 s on 32 vCPUs (AMD EPYC).", "r²SCAN relaxation, in the large cell, 6 runs: 5 to 8 s each on one H100.", "PBE0 relaxation, in the main cell, 7 runs: 5 to 9 s each on one H100.", "PBE0 band edges, in the primitive cell (14 atoms): 11 s on 32 vCPUs (AMD EPYC)."]}